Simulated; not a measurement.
{"formula": "LiMnAlO4", "space_group": "Imma", "property": "band gap", "method": {"name": "HSE06, without phonons or spin–orbit coupling", "program": "dft", "known_error": "In our tests on 44 magnetic insulators of 3d metals, HSE06 missed the measured gap, mostly an edge of absorption, by 0.7 eV on average, and was usually too wide."}, "notes": ["Whether the gap is direct is judged in the zone of the magnetic cell, which is twice as large as the crystal's primitive cell and folds its bands.", "Excitations within a partly filled d shell can absorb light far below this gap.", "The remaining notes are on the crystal's structure and ground state.", "r²SCAN+U can choose the wrong magnetic order, or give one to a crystal that really has none."], "caution": "The crystal's structure or ground state is in some doubt; see the notes after the results.", "structure": {"cell": {"a": 5.648, "b": 5.715, "c": 8.053}, "sites": [["Li", "4e", 0, 0.25, 0.6355], ["Mn", "4a", 0, 0, 0], ["Al", "4c", 0.25, 0.25, 0.25], ["O", "8h", 0, 0.0292, 0.2353], ["O", "8i", 0.2253, 0.25, 0.0117]], "relaxed_in": "r²SCAN+U (U = 1.7 eV on Mn)", "starting_structure": "a guess, made by putting other elements into another crystal's structure, and relaxing or resizing it with learned potentials"}, "values": {"band_gap_eV": 3.93, "gap_type": "indirect", "least_direct_gap_eV": 4.13, "sizes_of_the_largest_moments_within_atomic_spheres_μB": {"Mn": 2.68}}, "ground_state": {"method": "r²SCAN+U", "program": "dft", "energy_above_hull_meV_per_atom": 0, "band_gap_eV": 2.69, "magnetic_order": "antiferromagnetic"}, "notes_on_the_results": {"notes": ["The remaining notes are on the crystal's structure and ground state.", "Learned potentials relaxed some other structures of this formula and put them higher, and DFT didn't calculate them, so one may still be lower."]}, "run_times": {"this_property": ["HSE06 single point with band energies (28 atoms, 36 k-points, bands at 9 k-points, spin-polarised): 38 s on 16 vCPUs (AMD EPYC)."]}}